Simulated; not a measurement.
{"formula": "Ag4Au4Bi", "space_group": "I4/mmm", "property": "orbital make-up of the electronic states", "method": {"name": "r²SCAN, with Löwdin's projections of the states", "program": "our DFT code", "known_error": "In our tests on 61 crystals, our DFT code and VASP agreed within 0.05 eV on a centre and 1 point on a share nine times in ten, but another choice of orbitals often changes a share by 10 to 60% of itself, and typically moves a centre by 0.1 eV, or by 0.3 for an early metal's d and 0.7 for a metal's p."}, "notes": ["Our DFT code projects the states on free atoms' orbitals, made orthogonal by Löwdin's method, and our own script averages over energy, so counts and shares are approximate.", "A shell's centre is the mean energy of the middle 80% of its filled states, over all its element's atoms, and its marks are the means around their 10% and 90% points. Its count includes its share of the bonds, so a formally empty shell has one too.", "Energies are from the Fermi level, and states are counted down to −12 eV, or −17 for Bi 6s and Bi 6p. A shell may have gaps between its marks, so its centre is a mean and needn't be a level. Weight in a distant band can pull a mark far out, and the centre too.", "Densities of states are of both spins, and are converged to about 5%, except beside narrow peaks and in dips. Those at the Fermi level are averaged over about 0.1 eV, so beside a steep edge they take in its tail.", "These states are calculated without spin–orbit coupling, which would split Au 5d and Bi 6p."], "caution": "Some of these results are doubtful; see the notes after them.", "structure": {"cell": {"a": 8.852, "c": 4.305}, "sites": [["Ag", "8h", 0.3259, 0.3259, 0], ["Au", "8i", 0.3388, 0, 0], ["Bi", "2a", 0, 0, 0]], "relaxed_in": "r²SCAN", "starting_structure": "a calculated one from the Alexandria database"}, "values": {"filled_shells": {"Ag 4d": {"electrons_per_atom": 9.9, "centre_eV": -4.73, "lower_mark_eV": -6.1, "upper_mark_eV": -3.2}, "Au 5d": {"electrons_per_atom": 9.8, "centre_eV": -4.31, "lower_mark_eV": -6.1, "upper_mark_eV": -2.7}, "Bi 6s": {"electrons_per_atom": 1.9, "centre_eV": -11.09, "lower_mark_eV": -12.2, "upper_mark_eV": -3.2}, "Bi 6p": {"electrons_per_atom": 3.6, "centre_eV": -3.69, "lower_mark_eV": -6.7, "upper_mark_eV": -0.6}}, "states_at_the_fermi_level_per_eV_per_atom": 0.31, "mean_states_per_eV_per_atom_in_ranges_from_the_fermi_level": {"−1.5 to 0 eV": 0.3, "−0.3 to 0 eV": 0.29, "0 to 0.3 eV": 0.31, "0 to 1.5 eV": 0.26}, "shares_at_the_fermi_level_percent": {"Bi 6p": 21, "Au 5d": 12, "Ag 4d": 7, "Bi 6s": 2, "the rest": 59}, "states_at_the_fermi_level_per_eV_per_atom_of_its_element": {"Ag 4d": 0.048, "Au 5d": 0.08, "Bi 6s": 0.051, "Bi 6p": 0.57}}, "ground_state": {"method": "r²SCAN", "program": "our DFT code", "energy_above_hull_meV_per_atom": 78, "magnetic_order": "none"}, "notes_on_the_results": {"notes": ["Within 1.5 eV of the Fermi level the density of states, per eV and atom and averaged over about 0.1 eV, is highest (0.37) at −1.35 eV. Within 1.5 eV of the Fermi level it is lowest (0.23) at the upper end of that range.", "The rest of the states lies in shells that aren't named, such as most elements' outer s, or in no orbital, as between the atoms. At the Fermi level it is so large that the named shells are a poor description. Most metals' empty p shells aren't projected on, so their neighbours' counts and shares take in part of that weight."]}, "run_times": {"this_property": ["Our DFT code, r²SCAN single point with density of states (9 atoms, 9×9×9 k-mesh, 17×17×17 k-mesh for the density of states): 27 s on 16 vCPUs (Intel Xeon)."]}}